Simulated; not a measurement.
{"material": "YAu on Ga₂AsP(110)", "family": "metallic compounds on III–V and II–VI semiconductors", "design": {"semiconductor": "Ga2AsP", "face": "(110)", "contact": "YAu"}, "name": "YAu on Ga₂AsP(110)", "semiconductor": "Ga2AsP", "semiconductor_face": "(110)", "contact": "YAu", "contact_structure": "relaxed from COD 1510318", "contact_space_group": "Pm-3m", "spin": "none, so any magnetic order is left out", "terminating_element": null, "segregated_element": null, "method": "Periodic cells of alternating semiconductor and contact, each with two interfaces and its own orientation of the contact, which takes the strain. The learned potential PET-MAD chose each cell's endings and arrangement. Our DFT code then relaxed all but the semiconductor's middle in r²SCAN (PAW, 480 eV). A barrier joins r²SCAN's Fermi level to the bulk's HSE06 band edges through the electrostatic potential in that middle, with spin–orbit coupling in the valence edge. It and the interface energy are means of the cell's two interfaces. The interface energy is against the bulk semiconductor and the strained contact, whose strain energy is the learned potential's, at the chemical potentials given, which are in the middle of any range that is left free, and against the pure element for any added atoms. That with no reservoir has each cell at the potentials that favour it least, of those that the two crystals allow with the difference between the two mixed elements held as given. A relaxation has settled once its forces are under 0.12 eV/Å and the next step promises under 0.03 eV, or once they are under 0.35 eV/Å and two steps have gained under 0.03 eV.", "check_against_measurements": {"summary": "This method failed its comparison with measurements on such contacts. Against 47 published barriers of cleanly laid contacts on III–V crystals, nearly all pure metals and two on an antimony-covered face, it was 0.30 eV off (root mean square), and 0.19 eV too low on average. The difference between two contacts on one crystal was 0.22 eV off, which is worse than the 0.17 eV of predicting none, though the difference between two semiconductors under one metal did beat that. These compounds, the ordered alloys and interface energies are unchecked. So these values are this method's, and aren't known to be a real contact's.", "properties": {}}, "notes": ["arsenic's chemical potential is against its layers as r²SCAN relaxed them, which lie much further apart than in grey arsenic", "every interface is clean and at 0 K; the search lets the outer 3 to 4 Å of each crystal mix, which for a reactive metal can take up most or all of the contact, as that may be only 11 Å thick", "the search is short and can miss the lowest arrangement, and the barriers have no image lowering or band bending", "the k-mesh is shifted to leave out the zone's centre, so states at a band's very edge aren't sampled; a negative barrier means that the Fermi level lies in the band, and its size is rough", "VASP supplied the band edges' small steps from the k-mesh to the true extrema, and the spin–orbit shift", "the two mixed elements' chemical potentials differ as the energies of formation of GaAs and GaP do, or as nearly as the contact allows", "Ga₂AsP is an ordered crystal, which stands for the alloy with equal parts"], "caution": "Some of these results are doubtful; see the notes after them.", "electron_barrier_eV": 0.96, "hole_barrier_eV": 0.85, "hse06_band_gap_eV": 1.81, "interface_energy_J_per_m2": -0.52, "interface_energy_with_no_reservoir_J_per_m2": 0.15, "values_are": "means over the cells", "cells_without_a_result": 0, "barrier_standard_error_eV": 0.14, "barrier_standard_error_is": "from the 0.14 eV by which such a contact's cells usually scatter", "chemical_potentials_against_the_elements_eV": {"Ga": -0.44, "As": -0.44, "P": -0.59, "Y": -0.94, "Au": -0.94}, "cells": [{"contact_face": "(210)", "contact_strains_percent": [3.4, -1.9], "area_angstrom2": 87.4, "formula": "As28Au21Ga51P31Y25", "electron_barrier_eV": 0.96, "hole_barrier_eV": 0.85, "interface_energy_J_per_m2": -0.52, "k_mesh": [4, 2, 1], "largest_force_eV_per_angstrom": 0.064, "relaxation_settled": true, "thickest_mixed_layer_angstrom": 1.9, "contact_atoms": 46, "contact_atoms_over_3.6_angstrom_from_the_semiconductors": 22, "structure_from_the_learned_potential": {"lattice_angstrom": [[7.861, 0.0, 0.0], [0.0, 11.122, 0.0], [-1.027, 0.515, 39.674]], "species": ["Y", "Y", "Y", "Au", "Au", "Au", "Au", "Y", "Y", "Au", "P", "Au", "P", "As", "Y", "Y", "Y", "Y", "As", "As", "Ga", "As", "Ga", "P", "P", "P", "Ga", "P", "Ga", "Ga", "Ga", "Ga", "Ga", "Ga", "Ga", "As", "As", "As", "As", "Ga", "P", "Ga", "P", "Ga", "P", "Ga", "P", "As", "Ga", "As", "Ga", "As", "Ga", "As", "Ga", "Ga", "P", "Ga", "P", "Ga", "P", "Ga", "P", "As", "Ga", "As", "Ga", "As", "Ga", "As", "Ga", "Ga", "P", "Ga", "P", "Ga", "P", "Ga", "P", "As", "Ga", "As", "Ga", "As", "Ga", "As", "Ga", "Ga", "P", "Ga", "P", "Ga", "P", "Ga", "P", "As", "As", "As", "As", "Ga", "Ga", "Ga", "Ga", "Ga", "Ga", "P", "Ga", "P", "Ga", "P", "P", "As", "Ga", "Ga", "Ga", "As", "Ga", "As", "As", "Ga", "P", "Y", "P", "P", "Y", "Y", "Y", "Y", "P", "P", "Au", "Au", "Au", "Y", "Y", "Au", "Au", "Au", "Y", "Y", "Y", "Au", "Au", "Au", "Y", "Y", "Y", "Au", "Au", "Au", "Y", "Y", "Y", "Au", "Au", "Au"], "cartesian_positions_angstrom": [[4.283, 8.149, -16.846], [4.79, 4.643, -15.521], [4.232, 0.811, -16.336], [6.792, 6.775, -16.131], [6.916, 2.524, -15.715], [6.543, 9.961, -15.933], [1.5, -0.205, -15.625], [0.878, 8.322, -14.529], [1.379, 4.295, -14.518], [3.919, 9.598, -14.4], [4.406, 2.299, -13.947], [3.184, 6.727, -13.931], [7.017, 5.762, -13.758], [0.184, 2.281, -13.106], [6.172, 0.231, -13.232], [2.356, 0.612, -12.792], [5.653, 7.74, -12.487], [5.987, 3.794, -11.97], [0.191, 9.594, -11.999], [3.329, 4.711, -12.12], [2.296, 8.131, -11.806], [4.139, 9.895, -11.581], [1.249, 3.587, -11.198], [5.975, 1.597, -9.983], [5.955, 6.766, -9.916], [1.92, 1.557, -9.903], [7.851, 11.182, -9.938], [1.933, 7.016, -9.723], [3.834, 5.662, -9.819], [0.119, 5.453, -9.804], [4.02, 0.304, -9.71], [5.905, 8.227, -7.961], [5.956, 2.737, -7.858], [1.941, 8.374, -7.822], [1.974, 2.717, -7.769], [7.82, 9.76, -7.937], [3.943, 4.127, -7.914], [3.952, 9.762, -7.9], [0.044, 4.171, -7.751], [7.838, 0.031, -5.912], [5.886, 6.968, -5.923], [7.861, 5.654, -5.85], [5.893, 1.388, -5.9], [3.957, 0.018, -5.89], [1.976, 6.973, -5.897], [3.936, 5.594, -5.924], [1.975, 1.331, -5.875], [7.861, 9.732, -3.931], [5.896, 8.293, -3.931], [7.861, 4.171, -3.931], [5.896, 2.732, -3.931], [3.93, 9.732, -3.931], [1.965, 8.293, -3.931], [3.93, 4.171, -3.931], [1.965, 2.732, -3.931], [7.861, 0.049, -1.965], [5.896, 6.951, -1.965], [7.861, 5.61, -1.965], [5.896, 1.39, -1.965], [3.93, 0.049, -1.965], [1.965, 6.951, -1.965], [3.93, 5.61, -1.965], [1.965, 1.39, -1.965], [7.861, 9.732, 0.0], [5.896, 8.293, 0.0], [7.861, 4.171, 0.0], [5.896, 2.732, 0.0], [3.93, 9.732, 0.0], [1.965, 8.293, 0.0], [3.93, 4.171, 0.0], [1.965, 2.732, 0.0], [7.861, 0.049, 1.965], [5.896, 6.951, 1.965], [7.861, 5.61, 1.965], [5.896, 1.39, 1.965], [3.93, 0.049, 1.965], [1.965, 6.951, 1.965], [3.93, 5.61, 1.965], [1.965, 1.39, 1.965], [7.861, 9.732, 3.931], [5.896, 8.293, 3.931], [7.861, 4.171, 3.931], [5.896, 2.732, 3.931], [3.93, 9.732, 3.931], [1.965, 8.293, 3.931], [3.93, 4.171, 3.931], [1.965, 2.732, 3.931], [7.852, 0.031, 5.906], [5.885, 6.938, 5.885], [7.854, 5.616, 5.867], [5.894, 1.395, 5.911], [3.932, 0.045, 5.903], [1.965, 6.945, 5.901], [3.926, 5.596, 5.918], [1.959, 1.381, 5.875], [7.85, 4.21, 7.826], [7.848, 9.659, 7.857], [3.938, 9.706, 7.869], [3.926, 4.192, 7.937], [1.957, 2.77, 7.791], [5.865, 8.244, 7.86], [5.889, 2.75, 7.874], [1.99, 8.27, 7.878], [0.009, 5.686, 9.762], [-0.017, 11.171, 9.74], [1.961, 1.34, 9.658], [3.908, 11.149, 9.821], [5.876, 1.356, 9.816], [3.908, 5.53, 10.007], [5.856, 6.967, 9.888], [1.995, 6.979, 9.899], [0.079, 4.128, 11.559], [1.893, 2.523, 11.665], [5.956, 2.756, 11.732], [5.782, 8.488, 11.75], [0.006, 9.916, 11.855], [1.963, 8.391, 11.842], [3.875, 10.016, 12.006], [3.876, 4.016, 12.082], [0.689, 0.89, 13.246], [5.708, 7.18, 13.737], [7.586, 5.09, 14.074], [6.482, 1.921, 14.02], [1.747, 7.16, 13.919], [3.629, 1.734, 14.3], [3.762, 5.436, 14.702], [7.672, 8.989, 14.654], [3.74, 8.983, 14.752], [1.784, 10.902, 15.135], [1.767, 3.647, 15.266], [5.708, 11.076, 15.864], [5.821, 3.623, 16.161], [6.228, 6.759, 16.318], [0.337, 1.65, 16.496], [0.892, 5.416, 17.301], [3.115, 11.23, 17.362], [3.108, 3.225, 17.361], [3.391, 7.149, 17.275], [5.605, 9.157, 18.087], [5.267, 1.656, 18.573], [5.126, 5.17, 18.502], [7.58, 3.548, 19.398], [7.457, 6.985, 19.399], [7.611, 11.172, 19.166], [2.192, 5.597, 20.588], [2.001, 9.067, 19.066], [2.123, 1.858, 19.795], [4.289, 3.36, 21.285], [4.481, 7.534, 20.32], [4.469, 10.74, 20.805], [6.614, 5.203, 21.724], [6.963, 8.944, 21.487], [6.807, 1.447, 21.777], [1.283, 3.558, 22.418], [1.007, 6.744, 23.041], [1.504, 10.688, 21.488]]}, "structure_relaxed_in_r2scan": {"lattice_angstrom": [[7.861, 0.0, 0.0], [0.0, 11.122, 0.0], [-1.099, 0.536, 39.657]], "species": ["Y", "Y", "Y", "Au", "Au", "Au", "Au", "Y", "Y", "Au", "P", "Au", "P", "As", "Y", "Y", "Y", "Y", "As", "As", "Ga", "As", "Ga", "P", "P", "P", "Ga", "P", "Ga", "Ga", "Ga", "Ga", "Ga", "Ga", "Ga", "As", "As", "As", "As", "Ga", "P", "Ga", "P", "Ga", "P", "Ga", "P", "As", "Ga", "As", "Ga", "As", "Ga", "As", "Ga", "Ga", "P", "Ga", "P", "Ga", "P", "Ga", "P", "As", "Ga", "As", "Ga", "As", "Ga", "As", "Ga", "Ga", "P", "Ga", "P", "Ga", "P", "Ga", "P", "As", "Ga", "As", "Ga", "As", "Ga", "As", "Ga", "Ga", "P", "Ga", "P", "Ga", "P", "Ga", "P", "As", "As", "As", "As", "Ga", "Ga", "Ga", "Ga", "Ga", "Ga", "P", "Ga", "P", "Ga", "P", "P", "As", "Ga", "Ga", "Ga", "As", "Ga", "As", "As", "Ga", "P", "Y", "P", "P", "Y", "Y", "Y", "Y", "P", "P", "Au", "Au", "Au", "Y", "Y", "Au", "Au", "Au", "Y", "Y", "Y", "Au", "Au", "Au", "Y", "Y", "Y", "Au", "Au", "Au", "Y", "Y", "Y", "Au", "Au", "Au"], "cartesian_positions_angstrom": [[4.336, 8.151, -16.852], [4.781, 4.618, -15.58], [4.254, 0.807, -16.341], [6.818, 6.741, -16.141], [6.919, 2.538, -15.732], [6.557, 9.948, -15.938], [1.526, -0.304, -15.632], [0.859, 8.26, -14.486], [1.377, 4.319, -14.538], [3.945, 9.543, -14.408], [4.395, 2.267, -13.953], [3.181, 6.685, -13.869], [7.032, 5.772, -13.722], [0.18, 2.267, -13.167], [6.151, 0.211, -13.248], [2.308, 0.534, -12.867], [5.651, 7.721, -12.471], [5.964, 3.755, -12.035], [0.178, 9.599, -11.961], [3.318, 4.662, -12.072], [2.316, 8.176, -11.79], [4.152, 9.907, -11.582], [1.216, 3.565, -11.228], [5.97, 1.611, -9.965], [5.947, 6.78, -9.882], [1.903, 1.561, -9.905], [7.84, 11.206, -9.931], [1.944, 7.024, -9.728], [3.838, 5.654, -9.818], [0.114, 5.466, -9.834], [4.007, 0.324, -9.733], [5.898, 8.244, -7.963], [5.955, 2.744, -7.86], [1.94, 8.386, -7.832], [1.957, 2.717, -7.776], [7.816, 9.775, -7.932], [3.933, 4.127, -7.899], [3.947, 9.782, -7.905], [0.038, 4.187, -7.762], [7.836, 0.037, -5.914], [5.886, 6.977, -5.92], [7.864, 5.66, -5.858], [5.896, 1.398, -5.895], [3.957, 0.026, -5.896], [1.977, 6.984, -5.896], [3.933, 5.602, -5.928], [1.97, 1.34, -5.87], [7.861, 9.732, -3.931], [5.896, 8.293, -3.931], [7.861, 4.171, -3.931], [5.896, 2.732, -3.931], [3.93, 9.732, -3.931], [1.965, 8.293, -3.931], [3.93, 4.171, -3.931], [1.965, 2.732, -3.931], [7.861, 0.049, -1.965], [5.896, 6.951, -1.965], [7.861, 5.61, -1.965], [5.896, 1.39, -1.965], [3.93, 0.049, -1.965], [1.965, 6.951, -1.965], [3.93, 5.61, -1.965], [1.965, 1.39, -1.965], [7.861, 9.732, 0.0], [5.896, 8.293, 0.0], [7.861, 4.171, 0.0], [5.896, 2.732, 0.0], [3.93, 9.732, 0.0], [1.965, 8.293, 0.0], [3.93, 4.171, 0.0], [1.965, 2.732, 0.0], [7.861, 0.049, 1.965], [5.896, 6.951, 1.965], [7.861, 5.61, 1.965], [5.896, 1.39, 1.965], [3.93, 0.049, 1.965], [1.965, 6.951, 1.965], [3.93, 5.61, 1.965], [1.965, 1.39, 1.965], [7.861, 9.732, 3.931], [5.896, 8.293, 3.931], [7.861, 4.171, 3.931], [5.896, 2.732, 3.931], [3.93, 9.732, 3.931], [1.965, 8.293, 3.931], [3.93, 4.171, 3.931], [1.965, 2.732, 3.931], [7.854, 0.035, 5.911], [5.885, 6.939, 5.883], [7.854, 5.615, 5.876], [5.895, 1.398, 5.911], [3.931, 0.05, 5.906], [1.966, 6.944, 5.901], [3.926, 5.598, 5.92], [1.96, 1.388, 5.878], [7.85, 4.213, 7.84], [7.847, 9.662, 7.856], [3.936, 9.713, 7.866], [3.926, 4.198, 7.932], [1.958, 2.768, 7.809], [5.862, 8.244, 7.862], [5.888, 2.751, 7.883], [1.992, 8.27, 7.884], [0.01, 5.704, 9.782], [-0.014, 11.172, 9.746], [1.961, 1.343, 9.672], [3.909, 11.147, 9.832], [5.875, 1.355, 9.816], [3.91, 5.545, 10.006], [5.86, 6.979, 9.884], [1.998, 6.997, 9.911], [0.055, 4.129, 11.56], [1.882, 2.54, 11.678], [5.95, 2.742, 11.749], [5.796, 8.49, 11.752], [0.012, 9.912, 11.856], [1.986, 8.409, 11.86], [3.897, 10.011, 12.014], [3.865, 4.015, 12.046], [0.691, 0.9, 13.249], [5.714, 7.182, 13.746], [7.622, 5.125, 14.076], [6.48, 1.895, 14.017], [1.764, 7.181, 13.947], [3.674, 1.686, 14.322], [3.772, 5.41, 14.704], [7.68, 8.999, 14.673], [3.739, 8.957, 14.854], [1.8, 10.902, 15.102], [1.79, 3.611, 15.256], [5.722, 11.049, 15.893], [5.839, 3.575, 16.112], [6.229, 6.78, 16.312], [0.327, 1.632, 16.475], [0.871, 5.394, 17.288], [3.118, 11.213, 17.338], [3.133, 3.268, 17.349], [3.378, 7.14, 17.381], [5.581, 9.17, 18.112], [5.272, 1.646, 18.537], [5.156, 5.138, 18.442], [7.557, 3.559, 19.415], [7.442, 7.006, 19.37], [7.597, 11.194, 19.186], [2.204, 5.627, 20.508], [1.991, 9.119, 19.098], [2.112, 1.897, 19.766], [4.278, 3.344, 21.295], [4.525, 7.506, 20.337], [4.498, 10.737, 20.797], [6.611, 5.219, 21.693], [6.964, 8.959, 21.508], [6.797, 1.47, 21.774], [1.283, 3.61, 22.331], [0.981, 6.775, 23.01], [1.496, 10.737, 21.479]]}}], "notes_on_the_results": {"notes": ["in cell 1 the two interfaces together are rich in the semiconductor's anions, as the search could choose among a face's endings and add atoms; a real contact with fewer to draw on could have another barrier", "in its cell the two crystals have mixed, so the interface isn't abrupt: the barrier there is that of the mixed layer found, and not of the contact's own crystal and face, and the interface energy includes the heat of that reaction, as far as this thin cell and short search let it go", "the search could add or remove atoms at the chemical potentials given, as if from a reservoir, and the interface energy includes what that gained; had the two crystals been their only source, with pure elements left over or the alloy's proportions shifted, the same cells would give 0.15 J/m², or less if those elements reacted in turn"]}, "run_times": ["structure search with the learned potential PET-MAD, 2 runs (130 to 156 atoms): 546 to 924 s each on 16 vCPUs (AMD EPYC).", "r²SCAN relaxation in our DFT code (156 atoms): 240 s on 16 vCPUs (AMD EPYC).", "r²SCAN single point in our DFT code (156 atoms): 785 s on 16 vCPUs (AMD EPYC)."]}